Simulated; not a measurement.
{"formula": "W2MoSe4S2", "space_group": "P3m1", "property": "relaxed structure and formation energy", "method": {"name": "r²SCAN+rVV10", "program": "our DFT code", "known_error": "On layered crystals in our tests, it missed measured formation enthalpies by 0.08 eV per atom and volumes by 1.9% on average. Its competing phases and elements may have used any of our builds. Put on one zero, their energies agreed within 0.13 meV per atom in nine of ten, but about one magnetic run in fifty ended in another state."}, "notes": ["A learned potential took the relaxation's first steps, and DFT finished it. No distortion of lower symmetry was looked for, except any that an order of spins or orbitals brings, so the crystal may be unstable against one.", "The values with spin–orbit coupling rest on a further run, with no atom moved. All the others leave it out. In our tests on six compounds, our DFT code and VASP differed by 0.01 eV per atom on average in the coupling's effect on the formation energy.", "The hull is built from a list of measured and predicted phases of these elements, in the same method. Most of those were relaxed by a learned potential and then loosely by DFT, which in a few left the potential's cell as it was.", "In our tests the cohesive energies of 22 transition metals missed by 0.4 eV per atom on average, and a compound carries its elements' errors in proportion.", "A label such as W1 counts that element's sites, in the structure's order.", "The formation energy is relative to bcc W, bcc Mo, trigonal Se and orthorhombic S₈.", "With spin–orbit coupling a gap in r²SCAN+rVV10 is usually too narrow, so it needn't be nearer the real one than the gap without."], "caution": "Some of these results are doubtful; see the notes after them.", "values": {"formation_energy_eV_per_atom": -0.721, "energy_above_hull_meV_per_atom": 41, "cohesive_energy_eV_per_atom": 5.14, "band_gap_eV": 0.44, "gap_is_direct": false, "least_direct_gap_eV": 0.51, "density_g_per_cm3": 7.64, "volume_Å3_per_atom": 20.37, "magnetic_order": "none", "formation_energy_with_spin_orbit_eV_per_atom": -0.704, "band_gap_with_spin_orbit_eV": 0.31, "least_direct_gap_with_spin_orbit_eV": 0.31, "dimensions_of_bonding": 2, "is_polar": true, "nearest_neighbours_Å": {"Mo–S": 2.42, "W–Se": 2.52}, "neighbours": {"W1 and W2": "6 Se at 2.52 Å and 6 W at 3.26 Å [WSe₆ trigonal prism]", "Mo": "6 S at 2.42 Å and 6 Mo at 3.26 Å [MoS₆ trigonal prism]", "Se1, Se2, Se3 and Se4": "3 W at 2.52 Å", "S1 and S2": "3 Mo at 2.42 Å"}, "lowest_mixture_of_other_formulas": [{"formula": "WMoSe4", "space_group": "P-6m2", "share_of_atoms": 0.667, "formation_energy_eV_per_atom": -0.685, "structure_is_from": "the Materials Project"}, {"formula": "WS2", "space_group": "P6_3/mmc", "share_of_atoms": 0.333, "formation_energy_eV_per_atom": -0.916, "structure_is_from": "the Materials Project"}], "energy_above_that_mixture_meV_per_atom": 41}, "structure": {"cell": {"a": 3.256, "c": 19.962}, "sites": [["W", "1a", 0, 0, 0], ["W", "1b", "1/3", "2/3", 0.3314], ["Mo", "1a", 0, 0, 0.6506], ["Se", "1a", 0, 0, 0.2471], ["Se", "1a", 0, 0, 0.4156], ["Se", "1b", "1/3", "2/3", 0.0842], ["Se", "1b", "1/3", "2/3", 0.9158], ["S", "1b", "1/3", "2/3", 0.574], ["S", "1b", "1/3", "2/3", 0.7273]], "relaxed_in": "r²SCAN+rVV10", "before_relaxation": {"source": "a calculated one from the Alexandria database", "space_group": "P3m1", "cell": {"a": 3.279, "c": 22.025}, "sites": [["W", "1a", 0, 0, 0], ["W", "1b", "1/3", "2/3", 0.3331], ["Mo", "1a", 0, 0, 0.6534], ["Se", "1a", 0, 0, 0.256], ["Se", "1a", 0, 0, 0.4103], ["Se", "1b", "1/3", "2/3", 0.0771], ["Se", "1b", "1/3", "2/3", 0.9229], ["S", "1b", "1/3", "2/3", 0.5837], ["S", "1b", "1/3", "2/3", 0.7232]]}}, "notes_on_the_results": {"notes": ["With a gap as narrow as this crystal's, r²SCAN+rVV10 can put the wrong valley lowest, as it does in Ge.", "Through its 6 Se, each W shares edges with 6 W. Through its 6 S, Mo shares edges with 6 Mo.", "The strongest bonds, judged by their lengths, form layers, and the shortest contact between those is Se–S at 3.68 Å.", "Another structure of this formula, one from the Materials Project in space group P3m1 too, lies 4 meV per atom below the crystal, which counts as a tie, and its volume is about 3% smaller.", "No moments survive from a start with parallel spins.", "The band gap is indirect, from A to K. The least direct gap lies at H.", "In r²SCAN+rVV10, a gap as narrow as this crystal's is often half the real one, or less."]}, "run_times": {"relaxation_and_ground_state": ["The learned potential PET-MAD, first guess at the structure, which DFT may not use (9 atoms): 20 s on 4 vCPUs (AMD EPYC).", "Our DFT code, r²SCAN+rVV10 single point, 3 runs (9 atoms): from 11 s (144 k-points) to 19 s (98 k-points, spin-polarised) on 4 vCPUs (AMD EPYC), summing to 44 s.", "Our DFT code, r²SCAN+rVV10 relaxation, 3 runs (9 atoms): from 7 s (144 k-points, 2 steps) to 11 s (288 k-points, 2 steps) on 16 vCPUs (AMD EPYC), summing to 28 s.", "Our DFT code, r²SCAN+rVV10 single point with band energies (9 atoms, 144 k-points, bands at 105 k-points): 14 s on 16 vCPUs (AMD EPYC).", "Our DFT code, r²SCAN+rVV10 single point with band energies, 2 runs (9 atoms, 144 k-points): 15 s (bands at 9 k-points) and 20 s (bands at 42 k-points) on 4 vCPUs (AMD EPYC).", "Our DFT code, r²SCAN+rVV10+SOC single point with band energies, 2 runs (9 atoms, 144 k-points): 12 s (bands at 11 k-points) and 24 s (with a search for the band edges over many further k-points) on 16 vCPUs (AMD EPYC).", "Together these used 27 vCPU-minutes."]}}